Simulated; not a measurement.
{"formula": "K2GeI2Cl2", "space_group": "I4/mmm", "property": "relaxed structure and formation energy", "method": {"name": "r²SCAN+rVV10", "program": "dft"}, "notes": ["A learned potential took the relaxation's first steps, and DFT finished it. No distortion of lower symmetry was looked for, except any that an order of spins or orbitals brings, so the crystal may be unstable against one.", "The values with spin–orbit coupling rest on a further run, with no atom moved. All the others leave it out.", "The hull is built from a list of measured and predicted phases of these elements, in the same method. Most of those were relaxed by a learned potential and then loosely by DFT, which in a few left the potential's cell as it was.", "The formation energy is relative to bcc K, diamond Ge, solid I₂ and Cl₂ molecules.", "Our list of phases has no other structure of this formula, so none was compared.", "The gap of a halide in r²SCAN+rVV10 is typically 25 to 35% too narrow, by our tests."], "structure": {"cell": {"a": 5.177, "c": 17.541}, "sites": [["K", "4e", 0, 0, 0.3727], ["Ge", "2a", 0, 0, 0], ["I", "4e", 0, 0, 0.1701], ["Cl", "4c", 0, 0.5, 0]], "relaxed_in": "r²SCAN+rVV10", "before_relaxation": {"source": "a calculated one from the Open Quantum Materials Database", "space_group": "I4/mmm", "cell": {"a": 5.257, "c": 17.812}, "sites": [["K", "4e", 0, 0, 0.3697], ["Ge", "2a", 0, 0, 0], ["I", "4e", 0, 0, 0.1694], ["Cl", "4c", 0, 0.5, 0]]}}, "values": {"formation_energy_eV_per_atom": -1.41, "energy_above_hull_meV_per_atom": 29, "cohesive_energy_eV_per_atom": 3.04, "band_gap_eV": 1.55, "gap_is_direct": true, "least_direct_gap_eV": 1.55, "density_g_per_cm3": 3.36, "volume_Å3_per_atom": 33.59, "magnetic_order": "none", "formation_energy_with_spin_orbit_eV_per_atom": -1.402, "band_gap_with_spin_orbit_eV": 1.49, "least_direct_gap_with_spin_orbit_eV": 1.49, "dimensions_of_bonding": 3, "is_polar": false, "nearest_neighbours_Å": {"Ge–Cl": 2.59, "Ge–I": 2.98, "K–Cl": 3.42}, "neighbours": {"K": "4 Cl at 3.42 Å and 5 I (1 at 3.56 and 4 at 3.74 Å)", "Ge": "4 Cl at 2.59 Å and 2 I at 2.98 Å [GeCl₄I₂ octahedron]", "I": "1 Ge at 2.98 Å and 5 K (1 at 3.56 and 4 at 3.74 Å)", "Cl": "2 Ge at 2.59 Å (180° apart) and 4 K at 3.42 Å"}, "lowest_mixture_of_other_formulas": [{"formula": "KCl", "space_group": "Fm-3m", "share_of_atoms": 0.571, "formation_energy_eV_per_atom": -2.288, "structure_is_from": "the Materials Project"}, {"formula": "GeI2", "space_group": "R-3m", "share_of_atoms": 0.429, "formation_energy_eV_per_atom": -0.307, "structure_is_from": "the Materials Project"}], "energy_above_that_mixture_meV_per_atom": 29}, "notes_on_the_results": {"notes": ["Through its 2 I and 4 Cl, Ge shares corners with 4 Ge (Ge–Cl–Ge 180°). That count leaves out K.", "No moments survive from a start with parallel spins.", "The band gap is direct, at the zone-boundary point k = (0.5, 0.5, 0). Here k is in the reciprocal axes of the conventional cell."], "on_the_method": {"known_error": "On compounds with a large volume per atom in our tests, it missed measured formation enthalpies by 0.06 eV per atom and volumes by 1.7% on average. Its competing phases and elements may have used any of our builds. Put on one zero, their energies agreed within 0.13 meV per atom in nine of ten, but about one magnetic run in fifty ended in another state."}}, "run_times": {"relaxation_and_ground_state": ["The learned potential PET-MAD, first guess at the structure, which DFT may not use (7 atoms): 13 s on 4 vCPUs (Intel Xeon).", "r²SCAN+rVV10 single point, 3 runs (7 atoms): from 10 s (32 k-points) to 13 s (36 k-points, spin-polarised) on 4 vCPUs (Intel Xeon), summing to 35 s.", "r²SCAN+rVV10 relaxation (7 atoms, 36 k-points, 4 steps): 23 s on 4 vCPUs (Intel Xeon).", "r²SCAN+rVV10 single point with band energies, 2 runs (7 atoms, 75 k-points): 13 s (bands at 16 k-points) and 19 s (bands at 51 k-points) on 4 vCPUs (Intel Xeon).", "r²SCAN+rVV10+SOC single point with band energies (7 atoms, 32 k-points, bands at 7 k-points): 21 s on 4 vCPUs (Intel Xeon).", "Together these used 8.3 vCPU-minutes."]}}